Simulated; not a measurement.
{"material": "amorphous Si₉₅Li₅ oxide", "nominal_atomic_percent": {"Li": 1.71, "O": 65.81, "Si": 32.48}, "how_its_cells_were_made": "The learned potential PET-MAD-S 1.6 cooled 6 melts of about 100 atoms (starting temperature 4400 to 4500 K) at 97 to 120 K/ps, with its pressure corrected to DFT's, to 45% of their starting temperature, and then to 300 K in a few ps. VASP, in r²SCAN+rVV10 without spin, then relaxed each glass's atoms and volume at 0 K. Springs kept the hot anions from pairing. So fast a quench leaves more disorder than a real glass has, and the composition may really crystallise or unmix.", "cell": "Number 4 of 6. One cell's values scatter about the glass's.", "atoms_in_the_cell": {"Li": 2, "O": 67, "Si": 33}, "structure": {"method": "A learned potential's quench, last relaxed in r²SCAN+rVV10 by our DFT code.", "cubic_cell_side_angstrom": 11.323, "positions_angstrom": {"Li": [[3.8, 9.09, 0.96], [1.67, 8.53, 9.95]], "O": [[2.78, 10.15, 6.88], [9.16, 6.94, 10.46], [6.76, 7.64, 4.34], [3.06, 7.69, 7.48], [7.17, 7.81, 6.93], [7.16, 5.13, 10.83], [5.24, 0.98, 1.21], [7.31, 3.26, 6.22], [11.04, 7.44, 3.74], [9.54, 7.51, 5.85], [3.65, 10.47, 2.3], [1.31, 3.62, 1.73], [6.58, 2.71, 11.0], [8.59, 3.32, 8.35], [10.84, 4.87, 3.19], [8.14, 1.09, 2.11], [6.7, 5.1, 8.25], [2.76, 2.8, 8.73], [0.72, 2.62, 4.12], [9.22, 3.25, 10.75], [5.71, 2.77, 8.2], [1.18, 2.13, 10.77], [8.05, 0.73, 5.36], [4.72, 9.3, 8.61], [0.54, 7.01, 10.27], [1.64, 1.15, 6.08], [10.75, 4.83, 9.44], [6.83, 0.2, 10.63], [6.1, 6.49, 2.07], [3.8, 5.8, 0.85], [6.3, 2.33, 4.09], [2.15, 1.13, 1.52], [10.72, 9.74, 5.13], [6.78, 4.99, 4.08], [1.36, 0.07, 3.77], [4.66, 4.78, 9.91], [3.93, 6.19, 3.52], [8.68, 6.46, 2.91], [3.4, 3.24, 0.31], [11.14, 2.46, 8.72], [3.31, 8.26, 10.62], [5.1, 6.38, 5.95], [8.03, 3.69, 1.64], [2.03, 4.98, 10.3], [1.62, 0.52, 8.59], [9.45, 8.4, 8.26], [4.96, 8.93, 5.99], [1.23, 5.93, 7.95], [4.47, 4.06, 4.98], [4.54, 1.34, 10.0], [10.76, 6.73, 1.32], [8.78, 2.9, 4.04], [2.55, 5.76, 5.72], [5.71, 7.13, 9.74], [10.37, 2.49, 2.08], [10.38, 8.94, 10.81], [5.5, 9.31, 11.21], [8.6, 9.98, 6.37], [5.04, 4.07, 2.43], [10.46, 0.79, 5.16], [0.85, 7.76, 6.07], [6.24, 10.88, 3.2], [7.78, 9.26, 10.02], [7.71, 9.95, 1.27], [3.97, 1.02, 7.39], [3.91, 1.14, 3.52], [8.83, 10.35, 3.64]], "Si": [[1.9, 6.79, 6.78], [2.02, 2.54, 0.76], [3.91, 9.05, 7.22], [9.12, 8.46, 9.81], [3.47, 4.73, 10.99], [4.28, 2.08, 8.57], [1.34, 2.02, 9.17], [4.94, 0.24, 2.6], [10.3, 6.35, 2.84], [0.65, 1.14, 4.81], [6.08, 5.56, 9.68], [7.77, 3.72, 0.04], [7.77, 10.9, 2.6], [6.97, 10.02, 11.17], [4.7, 5.65, 2.18], [5.67, 3.79, 3.91], [8.66, 8.45, 6.84], [0.83, 5.61, 9.46], [10.57, 7.33, 11.2], [6.03, 7.7, 5.79], [0.14, 3.42, 2.83], [7.07, 3.59, 7.77], [2.62, 0.36, 2.84], [2.49, 0.37, 7.2], [7.67, 2.22, 5.03], [4.0, 5.61, 5.06], [8.81, 2.52, 2.47], [5.77, 1.34, 11.05], [9.92, 3.43, 9.29], [7.14, 6.4, 3.34], [9.35, 10.85, 5.16], [4.75, 8.43, 10.0], [10.88, 8.16, 5.18]]}}, "density": {"method": "The volume that VASP's r²SCAN+rVV10 gave after the learned potential's quench.", "known_error": "It was 4% from the measured density (root mean square) in 45 oxide glasses and dense films.", "g_per_cm3": 2.3}, "thermal_conductivity": {"method": "Calculated by the harmonic theory of Allen and Feldman, in r²SCAN+rVV10 without spin, by our plane-wave PAW DFT code. That relaxed the cell's atoms again at its volume, to 0.003 eV/Å, and found its force constants by perturbation theory, at 500 eV and Γ. They were interpolated to 4×4×4 wavevectors, with the long-ranged forces of the Born charges. A mode's diffusivity sums its couplings to the others by the heat flux, and we gave that sum's delta function a Gaussian's standard deviation of 1.5 meV, which is four spacings of the lower half of the modes. The modes have Bose–Einstein statistics, and the structure is frozen at every temperature. Anharmonicity, the long free paths of sound waves, any electrons' heat and a film's interfaces are left out.", "known_error": "It usually reads low, and it failed its check on films. For about 55 bulk oxide glasses at room temperature, it gave a median 0.8 of the measured value, and 0.65 to 1.1 for eight in ten. About a quarter of those were measured as diffusivities, which we multiplied by our own heat capacities. For 19 oxide and nitride films the median was 0.8 too, but that range was 0.5 to 1.6, and it predicted the changes between one laboratory's films no better than assuming none. In–Zn and In–Ga–Zn oxides read 0.45 to 0.75, and no oxide of Hf or Zr could be checked. Other temperatures are nearly unchecked, and the cold values can be much lower still, as Si₃N₄'s was at 100 K.", "at_300_k_w_per_m_k": 0.967, "along_x_y_and_z_at_300_k_w_per_m_k": [1.19, 0.731, 0.982], "by_temperature_w_per_m_k": {"100 K": 0.475, "150 K": 0.665, "200 K": 0.798, "250 K": 0.894, "300 K": 0.967, "400 K": 1.07, "500 K": 1.13, "600 K": 1.17}}, "dielectric_response": {"method": "Perturbation theory in r²SCAN+rVV10 by our DFT code, on a shifted 2×2×2 mesh, with the ions' part from the harmonic modes at Γ. One soft mode can dominate that part in a cell.", "known_error": "These weren't themselves checked against measurements. In 356 oxide cells both constants were a median 2% above those of a method in VASP, whose static constant erred by about 25% against measured oxides. That one was 1.6 to 1.8 times too high for five of nine films with much La or Zr, and only 0.4 to 0.6 of the four highest measured constants, those of Nb₂O₅, SrTa₂O₆, LaLuO₃ and a bismuth borate.", "electronic_dielectric_constant": 2.2, "static_dielectric_constant": 4.18, "mean_born_charges_e": {"Li": 1.06, "O": -1.6, "Si": 3.19}}, "run_times": ["r²SCAN+rVV10 relaxation, perturbation theory with a field and Allen–Feldman sums in our DFT code (102 atoms): 613 s on 16 vCPUs (Intel Xeon)."]}